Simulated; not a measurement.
{"formula": "SiC", "space_group": "P3m1", "property": "electric field gradients and quadrupole couplings", "method": {"name": "r²SCAN", "program": "our DFT code", "known_error": "In our tests on 74 crystals, 83 quadrupole couplings of various elements lay typically 10% from the measured ones, and within 25% four times in five, though small ones can be far off."}, "notes": ["The gradients are for atoms at rest. Vzz is the tensor's principal value of largest size. A site's number counts its element's sites in the structure's order.", "The remaining notes are on the crystal's structure and ground state.", "The gap in r²SCAN is typically 20 to 30% too narrow, by our tests."], "caution": "The crystal's structure or ground state is in some doubt; see the notes after the results.", "structure": {"cell": {"a": 3.079, "c": 52.865}, "sites": [["Si", "1a", 0, 0, 0], ["Si", "1a", 0, 0, 0.0953], ["Si", "1a", 0, 0, 0.238], ["Si", "1a", 0, 0, 0.4285], ["Si", "1a", 0, 0, 0.5238], ["Si", "1a", 0, 0, 0.7142], ["Si", "1a", 0, 0, 0.8095], ["Si", "1b", "1/3", "2/3", 0.0477], ["Si", "1b", "1/3", "2/3", 0.1905], ["Si", "1b", "1/3", "2/3", 0.3333], ["Si", "1b", "1/3", "2/3", 0.4761], ["Si", "1b", "1/3", "2/3", 0.619], ["Si", "1b", "1/3", "2/3", 0.7619], ["Si", "1b", "1/3", "2/3", 0.9048], ["Si", "1c", "2/3", "1/3", 0.1429], ["Si", "1c", "2/3", "1/3", 0.2856], ["Si", "1c", "2/3", "1/3", 0.3809], ["Si", "1c", "2/3", "1/3", 0.5714], ["Si", "1c", "2/3", "1/3", 0.6667], ["Si", "1c", "2/3", "1/3", 0.8571], ["Si", "1c", "2/3", "1/3", 0.9524], ["C", "1a", 0, 0, 0.0357], ["C", "1a", 0, 0, 0.131], ["C", "1a", 0, 0, 0.2738], ["C", "1a", 0, 0, 0.4642], ["C", "1a", 0, 0, 0.5595], ["C", "1a", 0, 0, 0.7499], ["C", "1a", 0, 0, 0.8453], ["C", "1b", "1/3", "2/3", 0.0835], ["C", "1b", "1/3", "2/3", 0.2262], ["C", "1b", "1/3", "2/3", 0.3691], ["C", "1b", "1/3", "2/3", 0.512], ["C", "1b", "1/3", "2/3", 0.6548], ["C", "1b", "1/3", "2/3", 0.7977], ["C", "1b", "1/3", "2/3", 0.9406], ["C", "1c", "2/3", "1/3", 0.1786], ["C", "1c", "2/3", "1/3", 0.3213], ["C", "1c", "2/3", "1/3", 0.4166], ["C", "1c", "2/3", "1/3", 0.6071], ["C", "1c", "2/3", "1/3", 0.7024], ["C", "1c", "2/3", "1/3", 0.8928], ["C", "1c", "2/3", "1/3", 0.9881]], "relaxed_in": "r²SCAN", "starting_structure": "a calculated one from the Materials Project"}, "values": {"sites": {"Si1": {"Vzz_1e21_V_per_m2": 0.168, "asymmetry": 0.0}, "Si2": {"Vzz_1e21_V_per_m2": 0.24, "asymmetry": 0.0}, "Si3": {"Vzz_1e21_V_per_m2": 0.133, "asymmetry": 0.0}, "Si4": {"Vzz_1e21_V_per_m2": 0.167, "asymmetry": 0.0}, "Si5": {"Vzz_1e21_V_per_m2": 0.24, "asymmetry": 0.0}, "Si6": {"Vzz_1e21_V_per_m2": 0.168, "asymmetry": 0.0}, "Si7": {"Vzz_1e21_V_per_m2": 0.24, "asymmetry": 0.0}, "Si8": {"Vzz_1e21_V_per_m2": -0.086, "asymmetry": 0.0}, "Si9": {"Vzz_1e21_V_per_m2": 0.13, "asymmetry": 0.0}, "Si10": {"Vzz_1e21_V_per_m2": -0.085, "asymmetry": 0.0}, "Si11": {"Vzz_1e21_V_per_m2": -0.088, "asymmetry": 0.0}, "Si12": {"Vzz_1e21_V_per_m2": -0.087, "asymmetry": 0.0}, "Si13": {"Vzz_1e21_V_per_m2": -0.086, "asymmetry": 0.0}, "Si14": {"Vzz_1e21_V_per_m2": -0.086, "asymmetry": 0.0}, "Si15": {"Vzz_1e21_V_per_m2": 0.127, "asymmetry": 0.0}, "Si16": {"Vzz_1e21_V_per_m2": 0.171, "asymmetry": 0.0}, "Si17": {"Vzz_1e21_V_per_m2": 0.24, "asymmetry": 0.0}, "Si18": {"Vzz_1e21_V_per_m2": 0.167, "asymmetry": 0.0}, "Si19": {"Vzz_1e21_V_per_m2": 0.24, "asymmetry": 0.0}, "Si20": {"Vzz_1e21_V_per_m2": 0.168, "asymmetry": 0.0}, "Si21": {"Vzz_1e21_V_per_m2": 0.24, "asymmetry": 0.0}, "C1": {"Vzz_1e21_V_per_m2": 0.043, "asymmetry": 0.0, "Vzz_axis": "along c (towards a neighbouring Si)"}, "C2": {"Vzz_1e21_V_per_m2": 0.009, "asymmetry": 0.0, "Vzz_axis": "along c (towards a neighbouring Si)"}, "C3": {"Vzz_1e21_V_per_m2": 0.0}, "C4": {"Vzz_1e21_V_per_m2": 0.042, "asymmetry": 0.0, "Vzz_axis": "along c (towards a neighbouring Si)"}, "C5": {"Vzz_1e21_V_per_m2": 0.014, "asymmetry": 0.0, "Vzz_axis": "along c (towards a neighbouring Si)"}, "C6": {"Vzz_1e21_V_per_m2": 0.043, "asymmetry": 0.0, "Vzz_axis": "along c (towards a neighbouring Si)"}, "C7": {"Vzz_1e21_V_per_m2": 0.015, "asymmetry": 0.0, "Vzz_axis": "along c (towards a neighbouring Si)"}, "C8": {"Vzz_1e21_V_per_m2": 0.2, "asymmetry": 0.0, "Vzz_axis": "along c (towards a neighbouring Si)"}, "C9": {"Vzz_1e21_V_per_m2": 0.0}, "C10": {"Vzz_1e21_V_per_m2": 0.2, "asymmetry": 0.0, "Vzz_axis": "along c (towards a neighbouring Si)"}, "C11": {"Vzz_1e21_V_per_m2": 0.2, "asymmetry": 0.0, "Vzz_axis": "along c (towards a neighbouring Si)"}, "C12": {"Vzz_1e21_V_per_m2": 0.2, "asymmetry": 0.0, "Vzz_axis": "along c (towards a neighbouring Si)"}, "C13": {"Vzz_1e21_V_per_m2": 0.2, "asymmetry": 0.0, "Vzz_axis": "along c (towards a neighbouring Si)"}, "C14": {"Vzz_1e21_V_per_m2": 0.2, "asymmetry": 0.0, "Vzz_axis": "along c (towards a neighbouring Si)"}, "C15": {"Vzz_1e21_V_per_m2": 0.0}, "C16": {"Vzz_1e21_V_per_m2": 0.038, "asymmetry": 0.0, "Vzz_axis": "along c (towards a neighbouring Si)"}, "C17": {"Vzz_1e21_V_per_m2": 0.015, "asymmetry": 0.0, "Vzz_axis": "along c (towards a neighbouring Si)"}, "C18": {"Vzz_1e21_V_per_m2": 0.042, "asymmetry": 0.0, "Vzz_axis": "along c (towards a neighbouring Si)"}, "C19": {"Vzz_1e21_V_per_m2": 0.014, "asymmetry": 0.0, "Vzz_axis": "along c (towards a neighbouring Si)"}, "C20": {"Vzz_1e21_V_per_m2": 0.043, "asymmetry": 0.0, "Vzz_axis": "along c (towards a neighbouring Si)"}, "C21": {"Vzz_1e21_V_per_m2": 0.015, "asymmetry": 0.0, "Vzz_axis": "along c (towards a neighbouring Si)"}}}, "ground_state": {"method": "r²SCAN", "program": "our DFT code", "energy_above_hull_meV_per_atom": 0, "magnetic_order": "none"}, "notes_on_the_results": {"notes": ["By Löwdin's projections, C13's p orbital along the axis of Vzz holds 1.27 electrons, and the two across it 1.29 each on average; C14's p orbital along the axis of Vzz holds 1.27 electrons, and the two across it 1.29 each on average; C8's p orbital along the axis of Vzz holds 1.27 electrons, and the two across it 1.29 each on average. These counts move charge from anions to cations, so they compare only between sites with like neighbours, and to about 0.03 electron. In our tests an imbalance of under 0.2 electron followed the gradient poorly.", "At C3, C9 and C15, Vzz is under 0.005 in size, and is counted as zero.", "The remaining notes are on the crystal's structure and ground state.", "Another structure of this formula is level with the crystal within the error of its estimate. The estimate rests on a stored DFT result in VASP's r²SCAN, shifted by a fit to the scale of our DFT code's r²SCAN. Only the shift depends on a structure that a learned potential relaxed."]}, "run_times": {"this_property": ["Our DFT code, r²SCAN single point with electric field gradients (42 atoms, 144 k-points): 14 s on 16 vCPUs (AMD EPYC).", "Our DFT code, r²SCAN single point (42 atoms, 144 k-points): 17 s on 16 vCPUs (AMD EPYC).", "Together these used 8.3 vCPU-minutes."]}}